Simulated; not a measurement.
{"fragment": "CH2NCH2", "formula": "C2H4N", "covered_by": "O*, 9 in the cell, or 7.8 a nm²", "face": "NiSi₂(111)", "about": "Part of a network of reactions for the thermal atomic layer deposition of NiSi2 on itself. The slab was cut from the crystal at rev-vdW-DF2's lattice (a = 5.437 Å), and is 10.9 Å thick, with its lowest 50% of atoms held and Si outermost. In rev-vdW-DF2 it had the lowest surface energy of 18 endings of 9 low-index faces that aren't polar, each in its smallest cell, at chemical potentials midway between those of the film's equilibria with its two neighbouring solids. In rev-vdW-DF2's tests of this slab with Cl, CO and an adatom, a finer k-mesh than the energies' moved an energy of adsorption by up to 0.02 eV (2.5%), a wider cell (where the site was the same) by 0.009 eV (1.1%), and more held layers by 0.01 eV (1.2%), where the percentages are of those energies' mean size.", "method": "Plane-wave PAW DFT in our DFT code. rev-vdW-DF2 made the structures and vibrations, from starts that learned potentials proposed, and r²SCAN+rVV10, optB88-vdW and RPBE are single points on those structures. optB88-vdW is close kin to rev-vdW-DF2, so their agreement shows little. RPBE has no dispersion, so it binds large fragments too weakly, to the slab and to each other. A star marks what is adsorbed. Energies are electronic, with no zero-point energy unless they say so. PET-MAD ran with D3 dispersion. The slab is Ni36Si72, with its lowest 54 atoms held, in a cell of 1.15 nm² by 27.5 Å, with a dipole correction. Its k-mesh is 2×2 shifted for structures and 3×3 shifted for energies, which are extrapolated from a Gaussian smearing of 0.2 eV. Each energy had a search for lower electronic states. rev-vdW-DF2's also tested for a magnet, and the other methods have spin only where it found one. In a bond or a structure the slab's atoms are marked (s) and the layer's (l), and z is from the slab's highest atom under the layer alone. Atoms count as bonded within 1.22 times the sum of their covalent radii plus 0.1 Å, and hollows of different stacking aren't told apart. Wavenumbers are with the slab held still, so by the reduced mass the stretch of a bond to one of its atoms is too low, by up to about half where that atom is much the lighter. The layer is held still too, so the stretch of a heavy atom's bond to one of its light atoms can be several times too low. The layer's copies are spectators, and whatever the equation names is added to them. Every structure has that same count, which stay whole on the slab but are arranged anew, and its energy is taken against the layer alone, as its own search arranged it, which needn't be the lowest way. What is added can squeeze the spectators into the rest of a small cell, which can cost more than on a wide face at this coverage. Only a metal atom that is added, bare or in a complex, may bond to spectators, and not if one of its ligands is their like. Any other bond to one counts as another species, and so as another step. Whether such a layer would form, or last at a process's temperature, isn't tested here.", "the_layer_alone_in_rev-vdW-DF2": {"copies_by_their_bonds": {"O to 1 Ni and 1 Si": 5, "O to 2 Si": 3, "O to 1 Ni and 2 Si": 1}, "copies_under_a_slab_atom": 1, "it_rebuilds_the_face": "It moves atoms of the slab by up to about 1.8 Å."}, "known_errors": ["Against 9 binding energies of H, O and small molecules on Ru, Rh and Ir, derived from measurements, the mean absolute error was 0.33 eV (29% of the mean size) in rev-vdW-DF2, 0.49 (43%) in r²SCAN+rVV10, 0.33 (29%) in optB88-vdW and 0.29 (25%) in RPBE. In rev-vdW-DF2, all of them were too strong. RPBE's error is mostly that of NH₃ and two alkanes, which it binds too weakly or not at all. In rev-vdW-DF2, 7 differences between them of over 0.2 eV (0.61 on average) were 25% off, and 100% had the right sign. So rev-vdW-DF2 missed our pass mark (0.2 eV and 25%, with differences under 50% off and 85% right in sign). Trends between faces are barely tested. No measured case had a halogen, a precursor or a large ligand, or was on Mo or a compound.", "That check is of clean faces. Among spectators only two values were checked, water's binding among O on Ru and CO's barrier to burning among O on Rh (with 0.44 of a layer, against the measured 0.5), and the mean absolute error was 0.18 eV (20% of the mean size) in rev-vdW-DF2, 0.33 (37%) in r²SCAN+rVV10, 0.18 (21%) in optB88-vdW and 0.27 (30%) in RPBE. These are too few for a pass.", "A lower arrangement may exist. A fragment that is no step's reactant has seldom had such a start.", "Of 161 random states and tops on covered faces, a search twice as long from another seed found one lower by over 0.1 eV for 29 (18%), by 1.12 eV at most, and only a higher one for 25. It found one for 1 of the 2 that had none.", "In 14 random cases with no spin in the narrower cells, VASP's r²SCAN+rVV10 gave the saddles' heights over their two ends within 0.008 eV of this program's on average (1.0% of their mean size), and 0.04 eV at worst."], "search": "The learned potential PET-MAD relaxed 121 starts, and then 96 changes to the lowest. Some were set aside, as one of the slab's atoms left its site (30 starts); it bonded to a spectator (15 starts). Another learned potential relaxed the lowest again. DFT relaxed 4 of the proposed structures.", "reaction": "2 CH4(g) + NH3(g) → CH2NCH2* + 3.5 H2(g)", "its_energy_eV": {"covered": {"r²SCAN+rVV10": 0.27, "optB88-vdW": 0.27, "RPBE": 1.53, "signs": "agree"}, "clean": {"rev-vdW-DF2": 2.21, "r²SCAN+rVV10": 2.41, "optB88-vdW": 2.16, "RPBE": 3.37}}, "rise_from_the_clean_face_eV": {"r²SCAN+rVV10": -2.14, "optB88-vdW": -1.9, "RPBE": -1.83, "signs": "agree"}, "in_rev-vdW-DF2": {"bonded": "C to 1 Si (×2); N to 1 Si", "bonded_on_the_clean_face": "C to 1 Si (×2); N to 1 Ni and 1 Si", "bonds_to_the_slab_Å": {"C1–Si(s)": [1.99], "N4–Si(s)": [1.75], "C5–Si(s)": [1.95]}, "own_bonds_Å": {"C1–H2": 1.1, "C1–H3": 1.1, "C1–N4": 1.44, "N4–C5": 1.46, "C5–H6": 1.1, "C5–H7": 1.1}, "bader_charge_e": -1.58, "bader_charges_e": {"C1": -0.2, "H2": 0.06, "H3": 0.06, "N4": -1.38, "C5": -0.28, "H6": 0.08, "H7": 0.08}, "work_function_eV": {"the_layer_alone": 5.68, "with_it": 5.27}, "to_the_nearest_spectators_Å": ["H7–O(l) 2.41", "H6–O(l) 2.47", "N4–O(l) 2.81"], "structure_Å": "C1 0.00 0.00 0.91; H2 -0.99 -0.42 1.13; H3 0.68 -0.21 1.75; N4 -0.10 1.42 0.66; C5 1.15 2.17 0.70; H6 1.97 1.56 1.12; H7 1.04 3.11 1.26; Si(s) 0.65 -1.13 -0.60; Si(s) -1.29 2.10 -0.43; Si(s) 1.61 2.66 -1.13; O(l) 0.51 5.40 0.76; O(l) 3.37 0.12 -0.32; O(l) -2.80 1.54 -0.12"}, "doubts": ["Some of these results are doubtful; see the notes after them."], "notes_on_the_results": {"doubts": ["CH2NCH2*, with the layer, moves an atom of the slab by about 2.11 Å, so it doesn't simply lie on the face as that was cut.", "In rev-vdW-DF2 1 of 4 starts of CH2NCH2* didn't stay as they were. The lowest of those moved an atom of the surface by 2.4 Å, 0.74 eV above the given state."]}, "run_times": ["a search for a fragment's layers with the learned potential PET-MAD (126 atoms): 10,019 s on 16 vCPUs (AMD EPYC).", "anneals by molecular dynamics, and relaxations with a learned potential, and not DFT (117 atoms): 36 s on one shared H100.", "relaxations with a learned potential, and not DFT, 2 runs (117 to 124 atoms): 1 to 2 s each on one shared H100.", "rev-vdW-DF2 relaxation of a slab in our DFT code, 9 runs (117 to 124 atoms): 93 to 227 s each on 16 vCPUs (AMD EPYC, Intel Xeon).", "rev-vdW-DF2 single point on a slab in our DFT code, with a search for lower electronic states, 5 runs (117 to 124 atoms): 33 to 1,179 s each on 16 vCPUs (AMD EPYC, Intel Xeon).", "a search for a fragment's poses with the learned potential PET-MAD (115 atoms): 649 s on 16 vCPUs (Intel Xeon).", "a search for a fragment's poses among spectators with the learned potential PET-MAD (124 atoms): 1,283 s on 16 vCPUs (AMD EPYC).", "r²SCAN+rVV10 single point on a slab in our DFT code, with a search for lower electronic states, 3 runs (117 to 124 atoms): 211 to 280 s each on 16 vCPUs (AMD EPYC, Intel Xeon).", "optB88-vdW single point on a slab in our DFT code, with a search for lower electronic states, 3 runs (117 to 124 atoms): 76 to 118 s each on 16 vCPUs (AMD EPYC, Intel Xeon).", "RPBE single point on a slab in our DFT code, with a search for lower electronic states, 3 runs (117 to 124 atoms): 60 to 82 s each on 16 vCPUs (AMD EPYC, Intel Xeon).", "rev-vdW-DF2 force constants of an adsorbate by finite differences in our DFT code, 2 runs (124 atoms): 466 to 541 s each on 16 vCPUs (AMD EPYC, Intel Xeon)."]}